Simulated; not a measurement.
{"formula": "YPd3Pt2", "space_group": "R-3m", "property": "optical response and colour of a metal", "method": {"name": "r²SCAN", "program": "dft", "known_error": "In our tests on 21 metals, its reflectance near 633 nm missed the measured one by 4 percentage points in the median, but by 19 to 28 in copper, TiN and AuAl₂, and in an earlier test by 38 in VN."}, "notes": ["The spectrum is that of independent particles, without local fields or spin–orbit coupling. The free electrons' damping isn't calculated, but taken as 0.1 eV. The transitions between bands are smeared by 0.1 eV, and their lifetimes, which would smooth peaks and dips, are left out.", "A reflectance is a flat surface's at normal incidence, and the colour is that of its mirror reflection in daylight. They and ε are means over polarisations. The film is free-standing and has that mean ε, and the sunlight is AM1.5G. The sphere is far smaller than the wavelength, and a value for a range is a mean over photon energy. The dip is the lowest clear local minimum from 390 to 750 nm, and its place is only rough.", "The lowest plasmon is taken as the first energy at which ε₁ rises through zero with an ε₂ under 2, or under 5 if that zero is sharp. The strongest peak of energy loss can lie far higher. Over 8 eV ε₁ often grazes zero, so the plasmon can be many eV wide, and another zero could have counted. Its energy hasn't been tested against measurement."], "structure": {"cell": {"a": 5.662, "c": 21.319}, "sites": [["Y", "6c", 0, 0, 0.2192], ["Pd", "18h", 0.1636, 0.8364, 0.5574], ["Pt", "3a", 0, 0, 0], ["Pt", "9e", 0.5, 0, 0]], "relaxed_in": "r²SCAN", "starting_structure": "a calculated one from the Alexandria database"}, "values": {"unscreened_plasma_energy_of_free_electrons_eV": 4.14, "least_unscreened_plasma_energy_over_polarisations_eV": 2.88, "polarisation_of_plasmon_and_onset": "across c", "lowest_plasmon_eV": 9.59, "interband_onset_eV": null, "reflectance_percent": {"450 nm": 40, "550 nm": 50, "633 nm": 59, "650 nm": 60}, "permittivity_at_633_nm": {"ε1": -6.5, "ε2": 14}, "dip_in_reflectance": {"wavelength_nm": 470, "reflectance_percent": 39}, "interband_ε2": {"0.5 eV": 100, "0.75 eV": 54, "1 eV": 39, "1.25 eV": 31, "1.5 eV": 23, "2 eV": 13, "3 eV": 15, "5 eV": 8.3}, "plasmonic_quality_−ε1/ε2_at_633_nm": 0.45, "colour_CIELAB": {"L*": 76, "a*": 4, "b*": 11, "C*": 11}, "sunlight_absorbed_by_an_opaque_piece_percent": 38, "daylight_through_a_10_nm_film_percent": 34, "width_of_hyperbolic_range_eV": 0.0, "absorption_of_a_small_sphere_in_water_um2_per_um3": {"400 to 700 nm": 18, "700 to 1350 nm": 4.9}, "mean_interband_ε2_from_800_to_2500_nm": 44}, "ground_state": {"method": "r²SCAN", "program": "dft", "energy_above_hull_meV_per_atom": 57, "magnetic_order": "none"}, "notes_on_the_results": {"notes": ["The free electrons' plasma energy is 4.14 eV (4.6 across c and 2.9 along c). The plasmon is given for light polarised across c, where the crystal conducts best. That polarisation's ε₁ first rises through zero at 2.52 eV, but with an ε₂ of 11 that is too damped to count as a plasmon. The lowest zero that is sharp, or has little loss, is the plasmon at 9.59 eV.", "Up to 8 eV, the mean ε₂ of the transitions between bands has a local peak of 16 at 3.1 eV. For light polarised across c, the ε₂ of the transitions between bands is already over 1 at 0.3 eV, the lowest energy that is looked at, so no onset is given. A clear window, in which it stays under 1 just above the plasmon, is looked for only where the plasmon lies under 5 eV.", "At 633 nm, depending on the polarisation, it reflects 57% across c and 63% along c, a contrast of 6 points.", "Between 0.5 and 5 eV, a small sphere of it in water absorbs with its most prominent peak at 2.48 eV, where its cross-section for each volume is 23 μm² per μm³ and ε is 0.64 + 9.0i for the polarisation that absorbs most. By 5 eV that cross-section has risen further, to 61. The sphere's plasmon needs ε₁ near −3.5 and a small ε₂.", "From 0.38 eV to 1.11 eV, ε₁ is negative for one polarisation and positive for another, and that is the widest of several such stretches. But to count as hyperbolic it has to be larger in size than ε₂ in both, and no such range is 0.05 eV wide. Within that stretch it comes nearest at 0.68 eV, where ε is −78 + 66i across c and 24 + 62i along c."]}, "run_times": {"this_property": ["r²SCAN single point with independent-particle optics (12 atoms, 320 k-points, 223 bands, k·p interpolation between the k-points): 5.2 min on 4 vCPUs (Intel Xeon)."]}}